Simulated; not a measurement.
{"formula": "Sc6IrGa2", "space_group": "Immm", "property": "electric field gradients and quadrupole couplings", "method": {"name": "r²SCAN", "program": "dft", "known_error": "These runs use the DFT code's usual PAW data, as the ground state did."}, "notes": ["The gradients are for atoms at rest. Vzz is the tensor's principal value of largest size. A coupling is the size of eQVzz/h, for the isotope's tabulated quadrupole moment Q (Stone, IAEA, INDC(NDS)-0833, 2021). A site's number counts its element's sites in the structure's order.", "Spin–orbit coupling is left out, which can move the gradients at and beside Ir. In our tests it moved some heavy elements' by next to nothing, and Bi's in Bi₂Se₃ by over half.", "The gradients are those of the magnetic state, whose order, uneven filling of the orbitals or slight distortion can give a site a gradient or an asymmetry that the structure's symmetry forbids. Where it makes a site's atoms differ, the largest is given. An NQR line leaves out the hyperfine field of that order, which would split it."], "caution": "Some of these results are doubtful; see the notes after them.", "values": {"sites": {"Sc1": {"Vzz_1e21_V_per_m2": -2.56, "asymmetry": 0.24, "isotope": "45Sc", "quadrupole_coupling_size_MHz": 13.6, "highest_NQR_line_MHz": 2.9}, "Sc2": {"Vzz_1e21_V_per_m2": -1.6, "asymmetry": 0.8, "isotope": "45Sc", "quadrupole_coupling_size_MHz": 8.51, "highest_NQR_line_MHz": 1.7}, "Sc3": {"Vzz_1e21_V_per_m2": 2.87, "asymmetry": 0.77, "isotope": "45Sc", "quadrupole_coupling_size_MHz": 15.3, "highest_NQR_line_MHz": 3.06}, "Ir1": {"Vzz_1e21_V_per_m2": 10.5, "asymmetry": 0.84, "Vzz_axis": "along a (towards a neighbouring Ga)", "isotope": "191Ir", "quadrupole_coupling_size_MHz": 208, "highest_NQR_line_MHz": 116}, "Ir2": {"Vzz_1e21_V_per_m2": 29.9, "asymmetry": 0.95, "Vzz_axis": "along b", "isotope": "191Ir", "quadrupole_coupling_size_MHz": 589, "highest_NQR_line_MHz": 336}, "Ga1": {"Vzz_1e21_V_per_m2": -10.6, "asymmetry": 0.31, "isotope": "69Ga", "quadrupole_coupling_size_MHz": 43.7, "highest_NQR_line_MHz": 22.2}, "Ga2": {"Vzz_1e21_V_per_m2": -7.51, "asymmetry": 0.64, "isotope": "69Ga", "quadrupole_coupling_size_MHz": 31.1, "highest_NQR_line_MHz": 16.6}}}, "structure": {"cell": {"a": 8.87, "b": 9.017, "c": 9.186}, "sites": [["Sc", "8l", 0, 0.3295, 0.2793], ["Sc", "8m", 0.1749, 0, 0.2592], ["Sc", "8n", 0.1856, 0.2627, 0], ["Ir", "2a", 0, 0, 0], ["Ir", "2d", 0.5, 0, 0.5], ["Ga", "4e", 0.3502, 0, 0], ["Ga", "4h", 0, 0.1349, 0.5]], "relaxed_in": "r²SCAN", "starting_structure": "a calculated one from the Alexandria database"}, "ground_state": {"method": "r²SCAN", "program": "dft", "energy_above_hull_meV_per_atom": 76, "magnetic_order": "ferromagnetic", "kind_of_order_is_decided_in_this_method": false}, "notes_on_the_results": {"notes": ["By Löwdin's projections in the DFT code, Ir1's d orbitals hold 8.07 electrons, and dxy + dx²−y² − (dxz + dyz)/2 − dz² is +0.02, with z along the axis of Vzz; Ir2's d orbitals hold 8.10 electrons, and dxy + dx²−y² − (dxz + dyz)/2 − dz² is −0.01, with z along the axis of Vzz. These counts move charge from anions to cations, so they compare only between sites with like neighbours, and to about 0.03 electron. A positive imbalance makes Vzz more positive, but uneven p orbitals, which aren't counted, often outweigh it.", "The gradient at Ir1 and Ir2 is less sure than the known error says.", "At Sc1, Sc2, Sc3, Ga1 and Ga2, a coarser mesh of k-points may change the gradient by up to a quarter, or by 0.04 × 10²¹ V/m² where it is small.", "Where the asymmetry is near 1, Vzz's sign and axis say little.", "The remaining notes are on the crystal's structure and ground state.", "DFT often gives a metal weak moments that the real one lacks, so this one's may not be real."]}, "run_times": {"this_property": ["r²SCAN single point with electric field gradients (18 atoms, 500 k-points, spin-polarised): 88 s on 16 vCPUs (Intel Xeon).", "r²SCAN single point with electric field gradients on a coarser k-mesh as a check (18 atoms, 256 k-points, spin-polarised): 2.8 min on 16 vCPUs (Intel Xeon).", "r²SCAN single point (18 atoms, 256 k-points, spin-polarised): 2.4 min on 16 vCPUs (Intel Xeon).", "Together these used 1.8 vCPU-hours."]}}